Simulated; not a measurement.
{"formula": "Sr2BiGaO6", "space_group": "I4/m", "property": "band gap under pressure", "method": {"name": "r²SCAN, from cells of slightly less and more volume with the shape and atoms relaxed, at 0 K", "program": "dft", "known_error": "In our tests of r²SCAN on nine mostly stiff crystals without moments, the gap's dE/d ln V was on average 1.0 eV from the measured one and its dE/dP 7 meV per GPa, though a soft crystal's error per GPa can be many times that."}, "notes": ["The slopes leave out spin–orbit coupling, which can change them."], "caution": "Some of these results are doubtful; see the notes after them.", "values": {"gap_slope_with_pressure_meV_per_GPa": 44.0, "gap_slope_with_log_volume_eV": -6.42, "least_direct_gap_slope_with_log_volume_eV": -6.82, "hydrostatic_bulk_modulus_GPa": 146}, "structure": {"cell": {"a": 5.623, "c": 8.225}, "sites": [["Sr", "4d", 0, 0.5, 0.25], ["Bi", "2a", 0, 0, 0], ["Ga", "2b", 0, 0, 0.5], ["O", "4e", 0, 0, 0.2544], ["O", "8h", 0.2058, 0.3096, 0]], "relaxed_in": "r²SCAN", "starting_structure": "a calculated one from the Alexandria database"}, "ground_state": {"method": "r²SCAN", "program": "dft", "energy_above_hull_meV_per_atom": 22, "band_gap_eV": 1.0, "band_gap_with_spin_orbit_eV": 1.02, "magnetic_order": "none"}, "notes_on_the_results": {"notes": ["With 2% less and more volume (steps of 0.02 in ln V), and the shape and atoms relaxed, the pressure changes by +3.06 and −2.78 GPa, which is a bulk modulus of 146 GPa. Each 1% of volume changes a by 0.34% and c by 0.32%.", "The r²SCAN gap changes by +129 meV when squeezed and by −128 meV when stretched, so dE/d ln V is −6.42 eV and dE/dP is 44.0 meV per GPa.", "The least direct gap changes by +143 meV when squeezed and by −130 meV when stretched, so its dE/d ln V is −6.82 eV and its dE/dP is 46.7 meV per GPa.", "Its elastic constants didn't settle whether the structure is mechanically stable, and these results are for it with its symmetry kept.", "The remaining notes are on the crystal's structure and ground state.", "At its size, the gap in r²SCAN is typically 20 to 40% too narrow, by our tests, and can be under half the real one."]}, "run_times": {"this_property": ["r²SCAN relaxation in a fixed cell, 5 runs (10 atoms, 300 k-points): from 7 s (2 steps) to 11 s (4 steps) on 16 vCPUs (AMD EPYC), summing to 41 s.", "r²SCAN single point with band energies, 3 runs (10 atoms): from 9 s (4×4×4 k-mesh, bands at 35 k-points) to 12 s (6×6×6 k-mesh, bands at 44 k-points) on 4 vCPUs (AMD EPYC), summing to 33 s.", "Together these used 13 vCPU-minutes."]}}